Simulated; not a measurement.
{"formula": "Mg2Co5ZnB2", "space_group": "P4/mbm", "property": "electric field gradients and quadrupole couplings", "method": {"name": "r²SCAN", "program": "dft", "known_error": "In our tests on 74 crystals, none a known magnet or with a U, 83 quadrupole couplings lay typically 10% from the measured ones, but small ones can be far off, and in four salts with nearly degenerate d orbitals Fe's Mössbauer splittings were mostly 1.6 to 3 times too large."}, "notes": ["The gradients are for atoms at rest. Vzz is the tensor's principal value of largest size. A coupling is the size of eQVzz/h, for the isotope's tabulated quadrupole moment Q (Stone, IAEA, INDC(NDS)-0833, 2021). A site's number counts its element's sites in the structure's order.", "At Mg, Co1, Co2 and Zn, a coarser mesh of k-points may change the gradient by up to a quarter, or by 0.04 × 10²¹ V/m² where it is small.", "The remaining notes are on the crystal's structure and ground state.", "r²SCAN puts the magnetic metals Cr, Fe and Co too low in energy beside many of their compounds, so one that has been made can seem unstable, most of all where that element is among its competing phases.", "r²SCAN can give a metal moments that are too large, or that the real one lacks, and can choose the wrong order."], "caution": "The crystal's structure or ground state is in some doubt; see the notes after the results.", "values": {"sites": {"Mg": {"Vzz_1e21_V_per_m2": -0.5, "asymmetry": 0.37, "isotope": "25Mg", "quadrupole_coupling_size_MHz": 2.39, "highest_NQR_line_MHz": 0.698}, "Co1": {"Vzz_1e21_V_per_m2": 2.64, "asymmetry": 0.48, "isotope": "59Co", "quadrupole_coupling_size_MHz": 26.8, "highest_NQR_line_MHz": 5.61}, "Co2": {"Vzz_1e21_V_per_m2": -7.45, "asymmetry": 0.22, "isotope": "59Co", "quadrupole_coupling_size_MHz": 75.6, "highest_NQR_line_MHz": 16.1}, "Zn": {"Vzz_1e21_V_per_m2": 0.89, "asymmetry": 0.23, "isotope": "67Zn", "quadrupole_coupling_size_MHz": 2.63, "highest_NQR_line_MHz": 0.78}, "B": {"Vzz_1e21_V_per_m2": 0.42, "asymmetry": 0.54, "Vzz_axis": "at right angles to c", "isotope": "11B", "quadrupole_coupling_size_MHz": 0.413, "highest_NQR_line_MHz": 0.217}}}, "structure": {"cell": {"a": 8.774, "c": 2.799}, "sites": [["Mg", "4g", 0.1764, 0.6764, 0], ["Co", "2c", 0, 0.5, 0.5], ["Co", "8j", 0.0684, 0.2221, 0.5], ["Zn", "2a", 0, 0, 0], ["B", "4g", 0.3782, 0.8782, 0]], "relaxed_in": "r²SCAN", "starting_structure": "a calculated one from the Alexandria database"}, "ground_state": {"method": "r²SCAN", "program": "dft", "energy_above_hull_meV_per_atom": 52, "magnetic_order": "ferrimagnetic", "kind_of_order_is_decided_in_this_method": false}, "notes_on_the_results": {"notes": ["By Löwdin's projections, B's p orbital along the axis of Vzz holds 1.00 electrons, and the two across it 1.00 each on average. These counts move charge from anions to cations, so they compare only between sites with like neighbours, and to about 0.03 electron. In our tests an imbalance of under 0.2 electron followed the gradient poorly.", "The gradients are those of the magnetic state, whose order, uneven filling of the orbitals or slight distortion can give a site a gradient or an asymmetry that the structure's symmetry forbids. Where it makes a site's atoms differ, the largest is given. Vzz runs from −7.45 to +1.01 at Co2. An NQR line leaves out the hyperfine field of that order, which would split it.", "The remaining notes are on the crystal's structure and ground state.", "The magnetic order is undecided, since the lowest states are too close to rank with confidence.", "In its magnetic order, a distortion strains the crystal by up to 1.7% and shifts atoms by up to 0.10 Å, which is averaged out in the structure that is given."]}, "run_times": {"this_property": ["r²SCAN single point with electric field gradients, 2 runs (20 atoms, spin-polarised): 1.7 min (384 k-points) and 3.0 min (800 k-points) on 16 vCPUs (AMD EPYC).", "r²SCAN single point (20 atoms, 384 k-points, spin-polarised): 1.9 min on 16 vCPUs (AMD EPYC).", "Together these used 1.8 vCPU-hours."]}}